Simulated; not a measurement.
{"formula": "Y3IrO7", "space_group": "P2_1/m", "property": "magnetic ordering temperature, exchange couplings and magnons", "method": {"name": "r²SCAN fit to collinear orders' energies, with a classical Monte Carlo", "program": "The DFT code and UppASD 6.0.2", "known_error": "On insulators in our tests, it came within a quarter of the measured ordering temperature for 8 of 17, and was mostly too high."}, "notes": ["These values belong to the calculated collinear order, which may well not be the real one, and another order would have others.", "The couplings are from the energies of collinear orders, with the relaxed crystal held. 14 runs were made, in cells of up to 88 atoms. The k-meshes have 16 to 36 points.", "The model leaves out anisotropy, which can hold a collinear order against a small gain.", "The Curie–Weiss temperature is much rougher than an ordering temperature, and can have the wrong sign where couplings compete.", "A coupling's neighbours are the number of such pairs that an atom of its first site has, on average.", "With the same couplings, quantum spins S would have mean-field and Curie–Weiss temperatures (S + 1)/S times as large as these classical ones.", "The values leave out spin–orbit coupling.", "The remaining notes are on the crystal's structure and ground state.", "The magnetic orders were compared without spin–orbit coupling, which is strong on Ir, and can change which is lowest.", "r²SCAN can choose the wrong magnetic order, or give one to a crystal that really has none."], "caution": "Some of these results are doubtful; see the notes after them.", "structure": {"cell": {"a": 6.305, "b": 7.321, "c": 6.463, "beta": 109.98}, "sites": [["Y", "2a", 0, 0, 0], ["Y", "2e", 0.0707, 0.25, 0.5175], ["Y", "2e", 0.5177, 0.25, 0.0635], ["Ir", "2d", 0.5, 0, 0.5], ["O", "2e", 0.1475, 0.25, 0.8776], ["O", "2e", 0.4071, 0.25, 0.3964], ["O", "2e", 0.8949, 0.25, 0.1604], ["O", "4f", 0.189, 0.5393, 0.4566], ["O", "4f", 0.4226, 0.5352, 0.1747]], "relaxed_in": "r²SCAN", "starting_structure": "a guess, made by putting other elements into another crystal's structure, and relaxing or resizing it with learned potentials"}, "values": {"neel_temperature_K": null, "mean_field_temperature_K": null, "curie_weiss_temperature_K": -101, "model_keeps_the_order": false, "magnon_bandwidth_meV": null, "mean_spins_with_what_they_induce_μB": {"Ir": 2.0}, "chief_couplings": [{"pair": "Ir–Ir", "distance_Å": 3.66, "neighbours": 2, "spins": "opposed", "J_meV": -9.5}, {"pair": "Ir–Ir", "distance_Å": 6.3, "neighbours": 2, "spins": "opposed", "J_meV": -0.7}, {"pair": "Ir–Ir", "distance_Å": 7.29, "neighbours": 4, "spins": "parallel", "J_meV": -0.6}, {"pair": "Ir–Ir", "distance_Å": 7.33, "neighbours": 2, "spins": "opposed", "J_meV": -1.7}]}, "ground_state": {"method": "r²SCAN", "program": "dft", "energy_above_hull_meV_per_atom": 11, "magnetic_order": "antiferromagnetic"}, "notes_on_the_results": {"notes": ["They are fitted to E = −Σ J e·e over pairs of unit vectors, so a positive J favours parallel spins. There are 7 couplings, out to 7.4 Å, which take in those of longer bonds. Of the couplings, 3 are too small to tell from none, and taken as none. The fit misses the energies by 0.52 meV per spin, where those energies span 25 meV per spin. So large a misfit could hide weak couplings that matter, so the results are rough.", "All of one atom's couplings add up to: Ir +21.1 meV. In such a sum each counts as positive where it favours this order. In the model, parallel spins lie 24 meV per spin above this order, with the structure held.", "Cooled in UppASD, the model ends in another collinear order, 1.1 meV per spin below this order. That gain is 9.5% of the cooled state's energy. In that state the Ir–Ir pairs at 6.30 Å that are opposed in this order have a mean cosine of +1.00, and the Ir–Ir pairs at 7.29 Å that are parallel in this order have a mean cosine of −1.00.", "In a classical Monte Carlo (UppASD) the cooled state orders at 45 K, against 90 K in mean field. Since that state isn't the collinear order that was calculated, neither of its temperatures is given as a value.", "The remaining notes are on the crystal's structure and ground state.", "The crystal's relaxation began in space group Cmcm with 22 atoms in the primitive cell, and didn't keep that symmetry.", "The crystal lies 11 meV per atom above another structure of this formula, one from Alexandria in space group Cmcm.", "Against the structure on which the magnetic orders were first compared, the lowest one's relaxation strains the crystal by up to 1.5% and shifts atoms by up to 0.12 Å.", "Without a U, the gap in r²SCAN of a compound with moments on an open d shell can be several times too narrow.", "By the formula's charges, its Ir has four 5d electrons, and in an octahedron spin–orbit coupling usually leaves such an ion with no moment (J = 0). So the real crystal may well have no moments on Ir, and no order of them. In our tests K₂OsBr₆ and Ba₂YIrO₆ kept their moments even with the coupling, though both are really non-magnetic (Warzanowski et al., doi:10.1103/PhysRevB.108.125120, 2023; and Hammerath et al., arXiv:1707.06027, 2017)."]}, "run_times": {"this_property": ["r²SCAN single point, 14 runs (spin-polarised): from 16 s (44 atoms, 36 k-points) to 3.3 min (88 atoms, 20 k-points) on 16 vCPUs (AMD EPYC), summing to 26 min.", "UppASD, classical Heisenberg Monte Carlo temperature scan with the model's ground state (4 spins and 20 couplings per cell, supercells of some thousands of spins): 32 s on 16 vCPUs (AMD EPYC).", "Together these used 7.1 vCPU-hours."]}}